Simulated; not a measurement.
{"formula": "LiDyP4O12", "space_group": "C2/c", "property": "surface energy and band edges", "of": {"face": "(1 1 0)", "termination": "half a plane of P2O4, with O at 0.96 Å beneath it as cut"}, "method": {"name": "r²SCAN on a slab, with HSE06 for the band edges that are marked so", "program": "our DFT code", "known_error": "In our tests on ten faces, ionisation energies were on average 0.4 eV off in HSE06 and 0.8 in r²SCAN, and up to 1.1 and 1.7 too low (MgO), and seven faces' affinities 0.3 and 0.4 eV off on average, and up to 0.9 and 1.2; the surface energy is untested."}, "notes": ["The cut parts groups that share a corner in the crystal, and leaves the bridging O on only one of them. Such a face may bond again in a way that wasn't found, and lie much lower.", "The band edges are the crystal's own, and leave out the face's states in the gap.", "The cut leaves half of one plane on each side, and a face that ends in a whole plane can have very different values.", "The cut breaks 5.6 Dy–O (2.28 to 2.40 Å), 2.8 Li–O (1.96 Å) and 2.8 P–O (1.61 Å) bonds per nm², for the two new faces together.", "The band edges leave out the 4f levels of Dy, which may really lie in the gap and set the ionisation energy or the affinity.", "The slab is bare and stoichiometric. A learned potential (PET-OMat) chose its cut and starting positions, from which r²SCAN relaxed it, with its middle held. A reconstruction may have been missed.", "The remaining notes are on the crystal's structure and ground state.", "Dy is calculated as trivalent, with its 4f electrons held in the core, so their moment and levels are left out. Its PAW file is pslibrary's, regenerated with an added f projector that was set by agreement with VASP.", "The gap in r²SCAN is usually too narrow, but the 4f levels that are left out, above all Pr's and Tb's, can really lie inside a wide gap, and make the real one narrower still."], "caution": "Some of these results are doubtful; see the notes after them.", "structure": {"cell": {"a": 16.247, "b": 7.015, "c": 9.567, "beta": 126.1}, "sites": [["Li", "4e", 0, 0.207, 0.25], ["Dy", "4e", 0, 0.7037, 0.25], ["P", "8f", 0.1372, 0.052, 0.1595], ["P", "8f", 0.1459, 0.3504, 0.597], ["O", "8f", 0.0647, 0.0028, 0.2025], ["O", "8f", 0.0698, 0.4167, 0.416], ["O", "8f", 0.1128, 0.2165, 0.0428], ["O", "8f", 0.128, 0.3842, 0.7303], ["O", "8f", 0.1563, 0.1257, 0.579], ["O", "8f", 0.2451, 0.0778, 0.3423]], "relaxed_in": "r²SCAN", "starting_structure": "a measured one from the Crystallography Open Database", "slab": {"atoms": 108, "thickness_A": 18.6, "surface_cell": {"a": 8.84, "b": 8.85, "gamma": 65.5}}}, "values": {"surface_energy_J_per_m2": 0.83, "ionisation_energy_eV": 8.63, "electron_affinity_eV": 1.71, "ionisation_energy_hse06_eV": 9.5, "electron_affinity_hse06_eV": 1.4, "gap_at_face_eV": 5.49, "filled_surface_states_above_valence_top_eV": 1.18, "empty_surface_states_below_conduction_bottom_eV": 0.24, "tensile_surface_stress_averaged_over_directions_N_per_m": 1.4, "outer_atoms_move_out_from_slab_middle_A": {"O": {"least": -0.76, "greatest": -0.36}, "P": -1.05}}, "ground_state": {"method": "r²SCAN", "program": "our DFT code", "energy_above_hull_meV_per_atom": 0, "magnetic_order_without_4f_moments": "none"}, "notes_on_the_results": {"notes": ["Relaxing moves P atoms by up to 1.5 Å, so the values are of a face that has rearranged, and may no longer end as it was cut.", "The face's states suggest that broken P–O bonds are left dangling, and a face that rebonds can have a far lower energy and other band edges.", "The gap is wider than any in our tests, so the band edges may be off by more than in those."]}, "run_times": {"this_property": ["The learned potential PET-OMat, first guess at the structure, which DFT may not use (36 atoms): 9 s on 4 vCPUs (AMD EPYC).", "The learned potential PET-OMat, screening and relaxations of candidate slabs, 4 runs: from 3.0 min (at most 128 atoms, 1 face) to 17 min (at most 128 atoms, 12 faces) on 16 vCPUs (AMD EPYC), summing to 34 min.", "Our DFT code, r²SCAN relaxation in a fixed cell, 8 runs (cell with vacuum): from 39 s (72 atoms, 6 k-points, 7 steps) to 1.9 min (108 atoms, 6 k-points, 8 steps) on 16 vCPUs, summing to 9.9 min.", "Our DFT code, r²SCAN single point, 15 runs: from 10 s (72 atoms, 4 k-points, cell with vacuum) to 61 s (108 atoms, 9 k-points, cell with vacuum) on 16 vCPUs, summing to 6.5 min.", "Our DFT code, r²SCAN single point with band energies, 4 runs (108 atoms, 9 k-points, bands at 20 k-points, cell with vacuum): 83 s to 2.1 min each on 16 vCPUs (Intel Xeon), summing to 6.9 min.", "Our DFT code, r²SCAN single point with band energies, 2 runs (36 atoms, bands at 1 k-point): 23 s (3×3×3 k-mesh) and 26 s (16 k-points) on 4 vCPUs (Intel Xeon).", "Our DFT code, HSE06 single point with band energies (36 atoms, 16 k-points, bands at 1 k-point): 3.6 min on 16 vCPUs (Intel Xeon).", "Our DFT code, HSE06 single point, 4 runs (72 atoms, 4 k-points, cell with vacuum): 28 to 99 min each on 16 vCPUs (Intel Xeon), summing to 5.0 h.", "Together these used 97 vCPU-hours.", "These runs were for 4 cuts of its faces together."]}}